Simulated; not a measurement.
{"formula": "Y2AuGe2", "space_group": "P4/mbm", "property": "optical response and colour of a metal", "method": {"name": "r²SCAN", "program": "dft", "known_error": "In our tests on 21 metals, its reflectance near 633 nm missed the measured one by 4 percentage points in the median, but by 19 to 28 in copper, TiN and AuAl₂, and in an earlier test by 38 in VN."}, "notes": ["The spectrum is that of independent particles, without local fields or spin–orbit coupling. The free electrons' damping isn't calculated, but taken as 0.1 eV. The transitions between bands are smeared by 0.1 eV, and their lifetimes, which would smooth peaks and dips, are left out.", "A reflectance is a flat surface's at normal incidence, and the colour is that of its mirror reflection in daylight. They and ε are means over polarisations. The film is free-standing and has that mean ε, and the sunlight is AM1.5G. The sphere is far smaller than the wavelength, and a value for a range is a mean over photon energy.", "r²SCAN puts the filled d bands of Au too high, so any transitions from them begin too low, in a true metal by some tenths of an eV.", "The lowest plasmon is taken as the first energy at which ε₁ rises through zero with an ε₂ under 2, or under 5 if that zero is sharp. The strongest peak of energy loss can lie far higher. Over 8 eV ε₁ often grazes zero, so the plasmon can be many eV wide, and another zero could have counted. Its energy hasn't been tested against measurement."], "structure": {"cell": {"a": 7.064, "c": 4.272}, "sites": [["Y", "4g", 0.1756, 0.6756, 0], ["Au", "2b", 0, 0, 0.5], ["Ge", "4h", 0.3728, 0.8728, 0.5]], "relaxed_in": "r²SCAN", "starting_structure": "a calculated one from the Alexandria database"}, "values": {"unscreened_plasma_energy_of_free_electrons_eV": 3.7, "least_unscreened_plasma_energy_over_polarisations_eV": 3.52, "polarisation_of_plasmon_and_onset": "none, as they are those of the mean ε", "lowest_plasmon_eV": 14.62, "interband_onset_eV": null, "reflectance_percent": {"450 nm": 46, "550 nm": 50, "633 nm": 50, "650 nm": 49}, "permittivity_at_633_nm": {"ε1": 7.1, "ε2": 20}, "interband_ε2": {"0.5 eV": 19, "0.75 eV": 23, "1 eV": 19, "1.25 eV": 21, "1.5 eV": 19, "2 eV": 20, "3 eV": 15, "5 eV": 9.1}, "colour_CIELAB": {"L*": 76, "a*": -1, "b*": 3, "C*": 3}, "sunlight_absorbed_by_an_opaque_piece_percent": 50, "daylight_through_a_10_nm_film_percent": 23, "width_of_hyperbolic_range_eV": 0.0, "absorption_of_a_small_sphere_in_water_um2_per_um3": {"400 to 700 nm": 14, "700 to 1350 nm": 5.6}, "mean_interband_ε2_from_800_to_2500_nm": 20}, "ground_state": {"method": "r²SCAN", "program": "dft", "energy_above_hull_meV_per_atom": 62, "magnetic_order": "none"}, "notes_on_the_results": {"notes": ["The free electrons' plasma energy is 3.70 eV (3.8 across c and 3.5 along c). The mean ε₁ first rises through zero at 0.71 eV, but with an ε₂ of 26 that is too damped to count as a plasmon. The lowest zero that is sharp, or has little loss, is the plasmon at 14.62 eV.", "Up to 8 eV, the mean ε₂ of the transitions between bands has a local peak of 24 at 0.8 eV. It is already over 1 at 0.3 eV, the lowest energy that is looked at, so no onset is given. A clear window, in which it stays under 1 just above the plasmon, is looked for only where the plasmon lies under 5 eV.", "At 633 nm, depending on the polarisation, it reflects 50% across c and 48% along c, a contrast of 2 points.", "The absorption of a small sphere of it in water has no strong, clear peak between 0.5 and 5 eV, but rises to 57 μm² per μm³ by 5 eV. The sphere's plasmon needs ε₁ near −3.5 and a small ε₂.", "From 3.51 eV to 5.02 eV, ε₁ is negative for one polarisation and positive for another, and that is the widest of several such stretches. But to count as hyperbolic it has to be larger in size than ε₂ in both, and no such range is 0.05 eV wide. Within that stretch it comes nearest at 4.51 eV, where ε is −3.5 + 9.0i across c and 4.2 + 11i along c."]}, "run_times": {"this_property": ["r²SCAN single point with independent-particle optics (10 atoms, 252 k-points, 63-point k-mesh for the optics, 151 bands, k·p interpolation between the k-points): 68 s on 4 vCPUs (Intel Xeon)."]}}